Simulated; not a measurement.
{"material": "amorphous Al₃₀Si₃₀Y₂₆P₁₄ oxide", "nominal_atomic_percent": {"Al": 10.75, "O": 64.16, "P": 5.02, "Si": 10.75, "Y": 9.32}, "how_its_cells_were_made": "The learned potential PET-MAD-S 1.6 cooled 6 melts of about 101 atoms (starting temperature 3800 to 4400 K) at 84 to 97 K/ps, with its pressure corrected to DFT's, to 45% of their starting temperature, and then to 300 K in a few ps. VASP, in r²SCAN+rVV10 without spin, then relaxed each glass's atoms and volume at 0 K. Springs kept the hot anions from pairing. So fast a quench leaves more disorder than a real glass has, and the composition may really crystallise or unmix.", "cell": "Number 6 of 6. One cell's values scatter about the glass's.", "atoms_in_the_cell": {"Al": 11, "O": 64, "P": 5, "Si": 10, "Y": 10}, "structure": {"method": "A learned potential's quench, last relaxed in r²SCAN+rVV10 by our DFT code.", "cubic_cell_side_angstrom": 10.979, "positions_angstrom": {"Al": [[7.79, 3.65, 3.54], [0.38, 10.2, 10.39], [10.1, 5.63, 2.92], [3.03, 1.95, 6.96], [1.45, 3.81, 2.28], [1.89, 6.6, 2.68], [4.41, 0.25, 2.96], [0.76, 7.47, 10.74], [1.57, 0.57, 1.59], [10.14, 3.33, 0.51], [9.33, 0.31, 1.46]], "O": [[8.67, 4.12, 10.86], [4.97, 7.52, 10.64], [6.48, 0.33, 8.67], [9.79, 8.37, 6.41], [9.3, 7.17, 2.65], [5.6, 1.13, 2.02], [3.11, 10.68, 1.9], [0.68, 5.86, 3.77], [8.87, 4.97, 3.89], [9.09, 10.69, 3.08], [8.18, 8.89, 9.01], [4.17, 9.84, 8.54], [0.96, 9.58, 6.93], [1.13, 0.8, 3.38], [9.57, 4.79, 8.21], [5.52, 4.79, 6.88], [4.34, 3.26, 0.93], [5.86, 6.89, 1.88], [5.33, 7.13, 4.65], [1.85, 1.42, 5.7], [8.63, 2.17, 3.67], [3.42, 4.27, 9.65], [9.31, 2.14, 8.09], [6.49, 4.42, 4.48], [3.51, 1.54, 3.87], [9.43, 1.78, 0.62], [1.53, 8.89, 9.89], [10.61, 3.42, 6.25], [7.5, 7.88, 0.34], [0.99, 7.14, 6.54], [1.07, 7.61, 1.53], [3.38, 5.8, 5.28], [7.2, 0.41, 4.87], [10.74, 4.32, 1.86], [0.02, 10.61, 1.26], [4.48, 1.04, 7.01], [2.53, 5.15, 1.92], [10.17, 8.62, 10.9], [3.47, 6.11, 7.79], [7.52, 6.28, 6.08], [7.41, 8.78, 4.76], [1.83, 0.27, 10.75], [7.88, 3.66, 6.55], [3.07, 3.72, 6.6], [0.52, 8.71, 4.6], [2.37, 6.57, 10.14], [9.76, 0.49, 5.56], [4.44, 1.08, 10.57], [8.36, 10.35, 0.3], [0.23, 3.6, 10.11], [6.32, 4.94, 10.71], [5.06, 10.08, 4.07], [1.63, 3.21, 3.98], [5.99, 9.8, 6.6], [10.34, 10.97, 9.22], [3.11, 7.51, 3.5], [6.74, 2.47, 10.97], [1.19, 5.04, 8.25], [1.51, 2.37, 1.3], [7.2, 4.02, 1.9], [1.92, 1.73, 8.25], [3.48, 8.27, 5.89], [10.7, 6.21, 10.13], [5.59, 9.37, 1.13]], "P": [[3.87, 7.31, 4.81], [7.24, 3.95, 0.37], [5.97, 7.95, 0.76], [0.29, 8.46, 6.08], [2.03, 1.7, 4.2]], "Si": [[8.72, 0.72, 4.38], [6.89, 4.8, 6.0], [9.33, 3.49, 7.23], [5.25, 1.96, 0.7], [3.99, 5.05, 6.62], [6.36, 10.01, 4.97], [5.27, 10.82, 7.76], [2.58, 5.45, 9.02], [8.58, 8.88, 10.55], [10.81, 4.92, 9.23]], "Y": [[2.62, 8.42, 7.9], [3.77, 9.97, 10.84], [7.77, 8.25, 6.99], [0.04, 0.83, 7.27], [2.5, 2.32, 10.24], [4.32, 5.39, 0.53], [10.53, 8.88, 2.72], [8.29, 0.93, 9.58], [1.05, 4.91, 5.76], [7.31, 6.78, 3.73]]}}, "density": {"method": "The volume that VASP's r²SCAN+rVV10 gave after the learned potential's quench.", "known_error": "It was 4% from the measured density (root mean square) in 45 oxide glasses and dense films.", "g_per_cm3": 3.32}, "thermal_conductivity": {"method": "Calculated by the harmonic theory of Allen and Feldman, in r²SCAN+rVV10 without spin, by our plane-wave PAW DFT code. That relaxed the cell's atoms again at its volume, to 0.003 eV/Å, and found its force constants by perturbation theory, at 500 eV and Γ. They were interpolated to 4×4×4 wavevectors, with the long-ranged forces of the Born charges. A mode's diffusivity sums its couplings to the others by the heat flux, and we gave that sum's delta function a Gaussian's standard deviation of 1.4 meV, which is four spacings of the lower half of the modes. The modes have Bose–Einstein statistics, and the structure is frozen at every temperature. Anharmonicity, the long free paths of sound waves, any electrons' heat and a film's interfaces are left out.", "known_error": "It usually reads low, and it failed its check on films. For about 55 bulk oxide glasses at room temperature, it gave a median 0.8 of the measured value, and 0.65 to 1.1 for eight in ten. About a quarter of those were measured as diffusivities, which we multiplied by our own heat capacities. For 19 oxide and nitride films the median was 0.8 too, but that range was 0.5 to 1.6, and it predicted the changes between one laboratory's films no better than assuming none. In–Zn and In–Ga–Zn oxides read 0.45 to 0.75, and no oxide of Hf or Zr could be checked. Other temperatures are nearly unchecked, and the cold values can be much lower still, as Si₃N₄'s was at 100 K.", "at_300_k_w_per_m_k": 0.734, "along_x_y_and_z_at_300_k_w_per_m_k": [0.77, 0.697, 0.734], "by_temperature_w_per_m_k": {"100 K": 0.385, "150 K": 0.522, "200 K": 0.616, "250 K": 0.684, "300 K": 0.734, "400 K": 0.801, "500 K": 0.842, "600 K": 0.868}}, "dielectric_response": {"method": "Perturbation theory in r²SCAN+rVV10 by our DFT code, on a shifted 2×2×2 mesh, with the ions' part from the harmonic modes at Γ. One soft mode can dominate that part in a cell.", "known_error": "These weren't themselves checked against measurements. In 356 oxide cells both constants were a median 2% above those of a method in VASP, whose static constant erred by about 25% against measured oxides. That one was 1.6 to 1.8 times too high for five of nine films with much La or Zr, and only 0.4 to 0.6 of the four highest measured constants, those of Nb₂O₅, SrTa₂O₆, LaLuO₃ and a bismuth borate.", "electronic_dielectric_constant": 2.74, "static_dielectric_constant": 7.76, "mean_born_charges_e": {"Al": 2.72, "O": -1.82, "P": 3.58, "Si": 3.22, "Y": 3.66}}, "run_times": ["r²SCAN+rVV10 relaxation, perturbation theory with a field and Allen–Feldman sums in our DFT code (100 atoms): 497 s on 16 vCPUs (AMD EPYC)."]}